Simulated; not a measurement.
{"material": "amorphous Zr₀.₆Al₀.₄O₁.₃₁N₀.₃₃ on GaN", "family": "amorphous insulators on GaN and silicon carbide", "design": {"channel": "GaN", "host": "Zr", "guest": "Al", "share": 0.4, "nitrogen": 0.2}, "what": "one periodic stack of amorphous Zr₀.₆Al₀.₄O₁.₃₁N₀.₃₃ and GaN(0001), with two interfaces", "formula": "Al18Ga120Zr27H18N136O66", "method": "Quenched from the melt with the learned potential PET-MAD, and partly relaxed in r²SCAN with the channel's inner planes held. The barriers use this stack's line-up, HSE06 edges for the channel, and dielectric-dependent PBE0 edges for the vibrating glass. The channel is two mirrored halves, whose backs are capped with hydrogen and face each other across a gap.", "check_against_measurements": {"summary": "Barriers for holes were compared with 18 photoemission values from three groups, mostly of simple oxides on GaN. A change of insulator within one group's values was 0.63 eV off, against 1.03 eV for predicting no change, but among the metal oxides alone it was hardly better than predicting no change. Barriers for electrons failed the same check (1.6 eV off, no better than no change), and oxynitrides, the interface's own dipole and the other properties are unchecked.", "properties": {"barrier for holes": {"bar": "missed, with an error in a change of 0.63 eV, where 0.5 was allowed and predicting no change gives 1.03", "least_change_taken_as_resolved": "0.65 eV"}}, "failed": {"barrier for electrons": "an error in a change of 1.63 eV, against a bar of 0.50 and 1.60 for predicting no change"}}, "known_limit": "Against 12 measured cases on GaN and SiC, ten of this method's conduction edges were within about 0.8 eV, as often high as low. MgO's was about 3 eV too low, and that of an oxide of Al and Ti 1.5 eV too high. So a change in the barrier for electrons between insulators was no better than predicting none.", "caveats": ["By our own rule, a cell is partly crystallised if its cations' strongest Bragg peak is over half a perfect crystal's. Glassy ones have 0.15 to 0.4 of it, and some lie between.", "The hybrid's gaps of these glasses can miss those of real films by about 2 eV either way. Silica's is 9.9 eV against a measured 8.9 (Afanas'ev and Stesmans, 2000), and MgO's barriers on GaN are 2.3 eV for holes and 0.1 for electrons, against a measured 1.2 and 2.8 (Supardan and colleagues, 2019)."], "against_photoemission": "This very pair wasn't compared. In the check's ZrO₂ on GaN, the insulator's conduction edge over the channel's valence edge is 0.32 eV below one group's measured value, and the barrier for holes is 0.75 eV above one group's measured value. Nitrogen moves the valence edge, and this design may miss by another amount.", "quench_ps": 13.8, "partly_crystallised": false, "strongest_bragg_peak_of_the_cations": 0.226, "barriers_ev": {"electrons": 0.888, "holes": 0.833}, "r2scan_gap_at_one_k_point_ev": 1.903, "largest_force_left_ev_angstrom": 0.081, "structure_from_learned_potential": {"lattice_angstrom": [[9.567, 5.524, 0.0], [-9.567, 5.524, 0.0], [0.0, 0.0, 46.026]], "sites_fractional": [["Ga", 0.0053, 0.5059, 0.6062], ["Ga", 0.1643, 0.8355, 0.6094], ["Ga", 0.0002, 0.0035, 0.6112], ["Ga", 0.1688, 0.3325, 0.6116], ["Ga", 0.3325, 0.6685, 0.6115], ["Ga", 0.3318, 0.1655, 0.6075], ["Ga", 0.4991, 0.5037, 0.6091], ["Ga", 0.6721, 0.8415, 0.6079], ["Ga", 0.4964, 0.9964, 0.6123], ["Ga", 0.6683, 0.3351, 0.6059], ["Ga", 0.8369, 0.6691, 0.6087], ["Ga", 0.8377, 0.1726, 0.6113], ["N", 0.1716, 0.6731, 0.5951], ["N", 0.3343, 0.9996, 0.5957], ["N", 0.1679, 0.169, 0.5952], ["N", 0.3323, 0.5022, 0.5966], ["N", 0.4996, 0.8335, 0.5967], ["N", 0.4996, 0.3367, 0.5956], ["N", 0.6669, 0.6688, 0.5958], ["N", 0.8363, 0.0074, 0.595], ["N", 0.6635, 0.163, 0.5964], ["N", 0.835, 0.5027, 0.5938], ["N", 0.0003, 0.8376, 0.5954], ["N", 0.0056, 0.3366, 0.5958], ["Ga", 0.1683, 0.6683, 0.553], ["Ga", 0.334, 0.9996, 0.5533], ["Ga", 0.1661, 0.1669, 0.5533], ["Ga", 0.3325, 0.5001, 0.5538], ["Ga", 0.4995, 0.8334, 0.5539], ["Ga", 0.4995, 0.3339, 0.5528], ["Ga", 0.6668, 0.6669, 0.5532], ["Ga", 0.8346, 0.0015, 0.5532], ["Ga", 0.6662, 0.1644, 0.5537], ["Ga", 0.8338, 0.501, 0.5521], ["Ga", 0.0004, 0.8347, 0.5533], ["Ga", 0.0009, 0.3325, 0.5534], ["N", 0.0, 0.5, 0.5393], ["N", 0.1667, 0.8333, 0.5393], ["N", 0.0, 0.0, 0.5393], ["N", 0.1667, 0.3333, 0.5393], ["N", 0.3333, 0.6667, 0.5393], ["N", 0.3333, 0.1667, 0.5393], ["N", 0.5, 0.5, 0.5393], ["N", 0.6667, 0.8333, 0.5393], ["N", 0.5, 0.0, 0.5393], ["N", 0.6667, 0.3333, 0.5393], ["N", 0.8333, 0.6667, 0.5393], ["N", 0.8333, 0.1667, 0.5393], ["Ga", 0.0, 0.5, 0.4967], ["Ga", 0.1667, 0.8333, 0.4967], ["Ga", 0.0, 0.0, 0.4967], ["Ga", 0.1667, 0.3333, 0.4967], ["Ga", 0.3333, 0.6667, 0.4967], ["Ga", 0.3333, 0.1667, 0.4967], ["Ga", 0.5, 0.5, 0.4967], ["Ga", 0.6667, 0.8333, 0.4967], ["Ga", 0.5, 0.0, 0.4967], ["Ga", 0.6667, 0.3333, 0.4967], ["Ga", 0.8333, 0.6667, 0.4967], ["Ga", 0.8333, 0.1667, 0.4967], ["N", 0.1667, 0.6667, 0.4828], ["N", 0.3333, 1.0, 0.4828], ["N", 0.1667, 0.1667, 0.4828], ["N", 0.3333, 0.5, 0.4828], ["N", 0.5, 0.8333, 0.4828], ["N", 0.5, 0.3333, 0.4828], ["N", 0.6667, 0.6667, 0.4828], ["N", 0.8333, 1.0, 0.4828], ["N", 0.6667, 0.1667, 0.4828], ["N", 0.8333, 0.5, 0.4828], ["N", 0.0, 0.8333, 0.4828], ["N", 1.0, 0.3333, 0.4828], ["Ga", 0.1667, 0.6667, 0.4403], ["Ga", 0.3333, 1.0, 0.4403], ["Ga", 0.1667, 0.1667, 0.4403], ["Ga", 0.3333, 0.5, 0.4403], ["Ga", 0.5, 0.8333, 0.4403], ["Ga", 0.5, 0.3333, 0.4403], ["Ga", 0.6667, 0.6667, 0.4403], ["Ga", 0.8333, 1.0, 0.4403], ["Ga", 0.6667, 0.1667, 0.4403], ["Ga", 0.8333, 0.5, 0.4403], ["Ga", 0.0, 0.8333, 0.4403], ["Ga", 1.0, 0.3333, 0.4403], ["N", 0.0, 0.5, 0.4264], ["N", 0.1667, 0.8333, 0.4264], ["N", 0.0, 0.0, 0.4264], ["N", 0.1667, 0.3333, 0.4264], ["N", 0.3333, 0.6667, 0.4264], ["N", 0.3333, 0.1667, 0.4264], ["N", 0.5, 0.5, 0.4264], ["N", 0.6667, 0.8333, 0.4264], ["N", 0.5, 0.0, 0.4264], ["N", 0.6667, 0.3333, 0.4264], ["N", 0.8333, 0.6667, 0.4264], ["N", 0.8333, 0.1667, 0.4264], ["Ga", 0.0, 0.5, 0.3839], ["Ga", 0.1667, 0.8333, 0.3839], ["Ga", 0.0, 0.0, 0.3839], ["Ga", 0.1667, 0.3333, 0.3839], ["Ga", 0.3333, 0.6667, 0.3839], ["Ga", 0.3333, 0.1667, 0.3839], ["Ga", 0.5, 0.5, 0.3839], ["Ga", 0.6667, 0.8333, 0.3839], ["Ga", 0.5, 0.0, 0.3839], ["Ga", 0.6667, 0.3333, 0.3839], ["Ga", 0.8333, 0.6667, 0.3839], ["Ga", 0.8333, 0.1667, 0.3839], ["N", 0.1667, 0.6667, 0.37], ["N", 0.3333, 1.0, 0.37], ["N", 0.1667, 0.1667, 0.37], ["N", 0.3333, 0.5, 0.37], ["N", 0.5, 0.8333, 0.37], ["N", 0.5, 0.3333, 0.37], ["N", 0.6667, 0.6667, 0.37], ["N", 0.8333, 1.0, 0.37], ["N", 0.6667, 0.1667, 0.37], ["N", 0.8333, 0.5, 0.37], ["N", 0.0, 0.8333, 0.37], ["N", 1.0, 0.3333, 0.37], ["H", 0.3333, 1.0, 0.3478], ["H", 0.1667, 0.1667, 0.3478], ["H", 0.3333, 0.5, 0.3478], ["H", 0.5, 0.8333, 0.3478], ["H", 0.6667, 0.6667, 0.3478], ["H", 0.6667, 0.1667, 0.3478], ["H", 0.8333, 0.5, 0.3478], ["H", 0.0, 0.8333, 0.3478], ["H", 1.0, 0.3333, 0.3478], ["Ga", 0.0062, 0.4979, 0.9979], ["Ga", 0.1682, 0.8339, 0.9999], ["Ga", 0.0009, 0.9984, 0.0009], ["Ga", 0.1676, 0.3337, 0.008], ["Ga", 0.3352, 0.6693, 0.9997], ["Ga", 0.3329, 0.1654, 0.999], ["Ga", 0.5035, 0.5024, 1.0], ["Ga", 0.6686, 0.8303, 0.0013], ["Ga", 0.5015, 0.9985, 0.9994], ["Ga", 0.6662, 0.3295, 0.9953], ["Ga", 0.8385, 0.6604, 0.9973], ["Ga", 0.8303, 0.1634, 0.0006], ["N", 0.1686, 0.6665, 0.0137], ["N", 0.3352, 0.0022, 0.0137], ["N", 0.1674, 0.1655, 0.0144], ["N", 0.3349, 0.5021, 0.014], ["N", 0.5026, 0.8318, 0.0144], ["N", 0.5007, 0.3325, 0.0125], ["N", 0.6723, 0.6643, 0.0139], ["N", 0.8344, 0.999, 0.0139], ["N", 0.6664, 0.1671, 0.0137], ["N", 0.8345, 0.4928, 0.0122], ["N", 0.0008, 0.8316, 0.0137], ["N", 0.9986, 0.3289, 0.0148], ["Ga", 0.1665, 0.6665, 0.056], ["Ga", 0.3336, 0.0002, 0.056], ["Ga", 0.1671, 0.1647, 0.0574], ["Ga", 0.3358, 0.5027, 0.0573], ["Ga", 0.5005, 0.8338, 0.0565], ["Ga", 0.5011, 0.3329, 0.0554], ["Ga", 0.6684, 0.6663, 0.0562], ["Ga", 0.8333, 1.0, 0.0565], ["Ga", 0.666, 0.1674, 0.0559], ["Ga", 0.8326, 0.4984, 0.0549], ["Ga", 0.9995, 0.8318, 0.0561], ["Ga", 0.9977, 0.3332, 0.0574], ["N", 0.0, 0.5, 0.0703], ["N", 0.1667, 0.8333, 0.0703], ["N", 0.0, 0.0, 0.0703], ["N", 0.1667, 0.3333, 0.0703], ["N", 0.3333, 0.6667, 0.0703], ["N", 0.3333, 0.1667, 0.0703], ["N", 0.5, 0.5, 0.0703], ["N", 0.6667, 0.8333, 0.0703], ["N", 0.5, 0.0, 0.0703], ["N", 0.6667, 0.3333, 0.0703], ["N", 0.8333, 0.6667, 0.0703], ["N", 0.8333, 0.1667, 0.0703], ["Ga", 0.0, 0.5, 0.1129], ["Ga", 0.1667, 0.8333, 0.1129], ["Ga", 0.0, 0.0, 0.1129], ["Ga", 0.1667, 0.3333, 0.1129], ["Ga", 0.3333, 0.6667, 0.1129], ["Ga", 0.3333, 0.1667, 0.1129], ["Ga", 0.5, 0.5, 0.1129], ["Ga", 0.6667, 0.8333, 0.1129], ["Ga", 0.5, 0.0, 0.1129], ["Ga", 0.6667, 0.3333, 0.1129], ["Ga", 0.8333, 0.6667, 0.1129], ["Ga", 0.8333, 0.1667, 0.1129], ["N", 0.1667, 0.6667, 0.1268], ["N", 0.3333, 1.0, 0.1268], ["N", 0.1667, 0.1667, 0.1268], ["N", 0.3333, 0.5, 0.1268], ["N", 0.5, 0.8333, 0.1268], ["N", 0.5, 0.3333, 0.1268], ["N", 0.6667, 0.6667, 0.1268], ["N", 0.8333, 1.0, 0.1268], ["N", 0.6667, 0.1667, 0.1268], ["N", 0.8333, 0.5, 0.1268], ["N", 0.0, 0.8333, 0.1268], ["N", 1.0, 0.3333, 0.1268], ["Ga", 0.1667, 0.6667, 0.1693], ["Ga", 0.3333, 1.0, 0.1693], ["Ga", 0.1667, 0.1667, 0.1693], ["Ga", 0.3333, 0.5, 0.1693], ["Ga", 0.5, 0.8333, 0.1693], ["Ga", 0.5, 0.3333, 0.1693], ["Ga", 0.6667, 0.6667, 0.1693], ["Ga", 0.8333, 1.0, 0.1693], ["Ga", 0.6667, 0.1667, 0.1693], ["Ga", 0.8333, 0.5, 0.1693], ["Ga", 0.0, 0.8333, 0.1693], ["Ga", 1.0, 0.3333, 0.1693], ["N", 0.0, 0.5, 0.1832], ["N", 0.1667, 0.8333, 0.1832], ["N", 0.0, 0.0, 0.1832], ["N", 0.1667, 0.3333, 0.1832], ["N", 0.3333, 0.6667, 0.1832], ["N", 0.3333, 0.1667, 0.1832], ["N", 0.5, 0.5, 0.1832], ["N", 0.6667, 0.8333, 0.1832], ["N", 0.5, 0.0, 0.1832], ["N", 0.6667, 0.3333, 0.1832], ["N", 0.8333, 0.6667, 0.1832], ["N", 0.8333, 0.1667, 0.1832], ["Ga", 0.0, 0.5, 0.2257], ["Ga", 0.1667, 0.8333, 0.2257], ["Ga", 0.0, 0.0, 0.2257], ["Ga", 0.1667, 0.3333, 0.2257], ["Ga", 0.3333, 0.6667, 0.2257], ["Ga", 0.3333, 0.1667, 0.2257], ["Ga", 0.5, 0.5, 0.2257], ["Ga", 0.6667, 0.8333, 0.2257], ["Ga", 0.5, 0.0, 0.2257], ["Ga", 0.6667, 0.3333, 0.2257], ["Ga", 0.8333, 0.6667, 0.2257], ["Ga", 0.8333, 0.1667, 0.2257], ["N", 0.1667, 0.6667, 0.2396], ["N", 0.3333, 1.0, 0.2396], ["N", 0.1667, 0.1667, 0.2396], ["N", 0.3333, 0.5, 0.2396], ["N", 0.5, 0.8333, 0.2396], ["N", 0.5, 0.3333, 0.2396], ["N", 0.6667, 0.6667, 0.2396], ["N", 0.8333, 1.0, 0.2396], ["N", 0.6667, 0.1667, 0.2396], ["N", 0.8333, 0.5, 0.2396], ["N", 0.0, 0.8333, 0.2396], ["N", 1.0, 0.3333, 0.2396], ["H", 0.3333, 1.0, 0.2618], ["H", 0.1667, 0.1667, 0.2618], ["H", 0.3333, 0.5, 0.2618], ["H", 0.5, 0.8333, 0.2618], ["H", 0.6667, 0.6667, 0.2618], ["H", 0.6667, 0.1667, 0.2618], ["H", 0.8333, 0.5, 0.2618], ["H", 0.0, 0.8333, 0.2618], ["H", 1.0, 0.3333, 0.2618], ["O", 0.3697, 0.685, 0.7565], ["N", 0.3904, 0.3153, 0.7673], ["O", 0.8307, 0.6754, 0.6484], ["O", 0.3188, 0.6601, 0.6521], ["Al", 0.4243, 0.8144, 0.6777], ["O", 0.5669, 0.4983, 0.8968], ["N", 0.7036, 0.4038, 0.7626], ["O", 0.894, 0.9431, 0.7515], ["Al", 0.6049, 0.197, 0.7809], ["O", 0.0253, 0.1393, 0.7017], ["O", 0.7295, 0.0298, 0.8436], ["O", 0.9627, 0.5231, 0.805], ["O", 0.6827, 0.8183, 0.9606], ["O", 0.694, 0.8572, 0.6482], ["Al", 0.5961, 0.0981, 0.7142], ["Zr", 0.5787, 0.455, 0.7879], ["Zr", 0.0699, 0.7861, 0.8125], ["Zr", 0.3214, 0.4952, 0.6822], ["Zr", 0.5187, 0.6775, 0.9358], ["Al", 0.3846, 0.0553, 0.8782], ["Zr", 0.4259, 0.8836, 0.7634], ["O", 0.6962, 0.7718, 0.9065], ["Al", 0.8398, 0.3633, 0.6599], ["O", 0.6218, 0.8898, 0.7649], ["Zr", 0.5162, 0.3245, 0.6719], ["O", 0.2008, 0.0353, 0.693], ["O", 0.3676, 0.6949, 0.959], ["N", 0.8788, 0.3513, 0.9095], ["Zr", 0.0803, 0.8301, 0.8833], ["O", 0.5079, 0.1067, 0.7484], ["Zr", 0.3575, 0.1825, 0.7297], ["O", 0.4134, 0.7173, 0.9015], ["O", 0.8774, 0.6621, 0.8959], ["Al", 0.3136, 0.9908, 0.6708], ["N", 0.0363, 0.4801, 0.9585], ["Zr", 0.5702, 0.7378, 0.7322], ["O", 0.1843, 0.2939, 0.8009], ["O", 0.1164, 0.3453, 0.7476], ["O", 0.1915, 0.8441, 0.9605], ["Al", 0.3842, 0.9252, 0.8268], ["O", 0.7301, 0.0574, 0.8995], ["O", 0.6548, 0.5048, 0.698], ["Al", 0.2028, 0.1547, 0.7844], ["O", 0.4524, 0.5588, 0.7978], ["O", 0.3093, 0.1879, 0.9587], ["Al", 0.4241, 0.3652, 0.8774], ["O", 0.4668, 0.9885, 0.9029], ["O", 0.4826, 0.2456, 0.8698], ["N", 0.529, 0.008, 0.7986], ["O", 0.144, 0.498, 0.6945], ["N", 0.8407, 0.202, 0.6521], ["N", 0.4903, 0.511, 0.9589], ["Zr", 0.8125, 0.5347, 0.7259], ["Zr", 0.6573, 0.1412, 0.9348], ["O", 0.6289, 0.5375, 0.8345], ["Zr", 0.5771, 0.9072, 0.8734], ["O", 0.3329, 0.3039, 0.6944], ["O", 0.5033, 0.5084, 0.6511], ["O", 0.9563, 0.4692, 0.7445], ["Al", 0.6138, 0.2451, 0.8458], ["Al", 0.9758, 0.9917, 0.8325], ["O", 0.3196, 0.2886, 0.9074], ["O", 0.7795, 0.1723, 0.713], ["N", 0.4874, 0.1568, 0.6947], ["N", 0.0236, 0.1518, 0.8524], ["Al", 0.8671, 0.4123, 0.7774], ["Zr", 0.7252, 0.6652, 0.8731], ["O", 0.0419, 0.2269, 0.9179], ["O", 0.83, 0.1741, 0.9599], ["Al", 0.9646, 0.477, 0.841], ["O", 0.9945, 0.9349, 0.906], ["Zr", 0.9027, 0.2174, 0.8782], ["N", 0.0043, 0.0384, 0.6506], ["Al", 0.4912, 0.5818, 0.8342], ["Al", 0.1597, 0.3217, 0.8385], ["O", 0.9305, 0.7355, 0.7825], ["Zr", 0.0201, 0.9508, 0.7215], ["Zr", 0.8553, 0.8225, 0.9384], ["O", 0.681, 0.3488, 0.6466], ["O", 0.2754, 0.8178, 0.6941], ["Zr", 0.3336, 0.8419, 0.9365], ["O", 0.7852, 0.226, 0.7841], ["O", 0.8757, 0.4479, 0.6942], ["O", 0.5701, 0.2785, 0.8109], ["O", 0.7628, 0.8288, 0.7028], ["N", 0.5091, 0.9918, 0.959], ["O", 0.4947, 0.6991, 0.6884], ["O", 0.1601, 0.8358, 0.6498], ["Zr", 0.4862, 0.3519, 0.9386], ["O", 0.8267, 0.9103, 0.8073], ["O", 0.4126, 0.5237, 0.7264], ["Zr", 0.229, 0.6365, 0.8742], ["O", 0.3797, 0.7833, 0.8471], ["O", 0.7975, 0.3264, 0.8501], ["O", 0.006, 0.0035, 0.9602], ["O", 0.2454, 0.0172, 0.9029], ["O", 0.1155, 0.0094, 0.8091], ["O", 0.9768, 0.7279, 0.7101], ["Zr", 0.1475, 0.1164, 0.9258], ["Zr", 0.0858, 0.6685, 0.6792], ["N", 0.1443, 0.7028, 0.9055], ["N", 0.8639, 0.6624, 0.9561], ["Zr", 0.9841, 0.3351, 0.7183], ["O", 0.5911, 0.7359, 0.8542], ["O", 0.99, 0.518, 0.6458], ["N", 0.6376, 0.3091, 0.9528], ["O", 0.062, 0.665, 0.8503], ["O", 0.2532, 0.937, 0.8508], ["O", 0.3489, 0.4274, 0.8516], ["O", 0.517, 0.0586, 0.8524], ["Al", 0.9704, 0.3124, 0.9395], ["O", 0.5253, 0.9118, 0.7137], ["Zr", 0.9456, 0.5516, 0.9295], ["Zr", 0.3042, 0.4619, 0.7647], ["Zr", 0.7257, 0.0261, 0.8001], ["O", 0.4515, 0.9567, 0.6525], ["O", 0.3377, 0.1557, 0.648], ["Zr", 0.6872, 0.6878, 0.6698], ["Zr", 0.8484, 0.0403, 0.6728], ["Al", 0.1673, 0.1644, 0.6716], ["O", 0.6769, 0.6579, 0.7597], ["Al", 0.8247, 0.8101, 0.7766], ["N", 0.097, 0.4368, 0.8551], ["N", 0.182, 0.0508, 0.7504], ["O", 0.204, 0.3323, 0.6518], ["O", 0.2602, 0.8383, 0.7956], ["O", 0.9427, 0.8255, 0.848]]}, "structure_after_r2scan": {"lattice_angstrom": [[9.567, 5.524, 0.0], [-9.567, 5.524, 0.0], [0.0, 0.0, 46.026]], "sites_fractional": [["Ga", 0.0042, 0.5048, 0.6064], ["Ga", 0.1629, 0.8339, 0.6097], ["Ga", 0.9988, 0.0021, 0.6114], ["Ga", 0.1675, 0.331, 0.6118], ["Ga", 0.3308, 0.6668, 0.6117], ["Ga", 0.3297, 0.1636, 0.6078], ["Ga", 0.4976, 0.5025, 0.6093], ["Ga", 0.6707, 0.8398, 0.6082], ["Ga", 0.495, 0.9949, 0.6122], ["Ga", 0.6667, 0.3338, 0.6062], ["Ga", 0.8355, 0.6677, 0.6088], ["Ga", 0.8356, 0.1715, 0.6115], ["N", 0.1703, 0.6719, 0.5953], ["N", 0.3328, 0.9981, 0.5959], ["N", 0.1665, 0.1678, 0.5953], ["N", 0.331, 0.501, 0.5967], ["N", 0.4984, 0.8321, 0.5969], ["N", 0.4982, 0.3352, 0.5959], ["N", 0.6658, 0.6677, 0.5959], ["N", 0.8349, 0.0061, 0.5952], ["N", 0.6619, 0.1621, 0.5964], ["N", 0.8337, 0.5013, 0.5941], ["N", 0.9992, 0.836, 0.5956], ["N", 0.0044, 0.3357, 0.596], ["Ga", 0.1682, 0.6682, 0.5531], ["Ga", 0.3337, 0.9993, 0.5534], ["Ga", 0.1659, 0.1669, 0.5534], ["Ga", 0.3322, 0.5, 0.5539], ["Ga", 0.4994, 0.8333, 0.5539], ["Ga", 0.4993, 0.3338, 0.553], ["Ga", 0.6667, 0.6669, 0.5533], ["Ga", 0.8344, 0.0015, 0.5534], ["Ga", 0.6659, 0.1643, 0.5537], ["Ga", 0.8337, 0.5009, 0.5522], ["Ga", 0.0003, 0.8346, 0.5534], ["Ga", 0.0009, 0.3326, 0.5536], ["N", 0.0, 0.5, 0.5393], ["N", 0.1667, 0.8333, 0.5393], ["N", 0.0, 0.0, 0.5393], ["N", 0.1667, 0.3333, 0.5393], ["N", 0.3333, 0.6667, 0.5393], ["N", 0.3333, 0.1667, 0.5393], ["N", 0.5, 0.5, 0.5393], ["N", 0.6667, 0.8333, 0.5393], ["N", 0.5, 0.0, 0.5393], ["N", 0.6667, 0.3333, 0.5393], ["N", 0.8333, 0.6667, 0.5393], ["N", 0.8333, 0.1667, 0.5393], ["Ga", 0.0, 0.5, 0.4967], ["Ga", 0.1667, 0.8333, 0.4967], ["Ga", 0.0, 0.0, 0.4967], ["Ga", 0.1667, 0.3333, 0.4967], ["Ga", 0.3333, 0.6667, 0.4967], ["Ga", 0.3333, 0.1667, 0.4967], ["Ga", 0.5, 0.5, 0.4967], ["Ga", 0.6667, 0.8333, 0.4967], ["Ga", 0.5, 0.0, 0.4967], ["Ga", 0.6667, 0.3333, 0.4967], ["Ga", 0.8333, 0.6667, 0.4967], ["Ga", 0.8333, 0.1667, 0.4967], ["N", 0.1667, 0.6667, 0.4828], ["N", 0.3333, 1.0, 0.4828], ["N", 0.1667, 0.1667, 0.4828], ["N", 0.3333, 0.5, 0.4828], ["N", 0.5, 0.8333, 0.4828], ["N", 0.5, 0.3333, 0.4828], ["N", 0.6667, 0.6667, 0.4828], ["N", 0.8333, 1.0, 0.4828], ["N", 0.6667, 0.1667, 0.4828], ["N", 0.8333, 0.5, 0.4828], ["N", 0.0, 0.8333, 0.4828], ["N", 1.0, 0.3333, 0.4828], ["Ga", 0.1667, 0.6667, 0.4403], ["Ga", 0.3333, 1.0, 0.4403], ["Ga", 0.1667, 0.1667, 0.4403], ["Ga", 0.3333, 0.5, 0.4403], ["Ga", 0.5, 0.8333, 0.4403], ["Ga", 0.5, 0.3333, 0.4403], ["Ga", 0.6667, 0.6667, 0.4403], ["Ga", 0.8333, 1.0, 0.4403], ["Ga", 0.6667, 0.1667, 0.4403], ["Ga", 0.8333, 0.5, 0.4403], ["Ga", 0.0, 0.8333, 0.4403], ["Ga", 1.0, 0.3333, 0.4403], ["N", 0.0, 0.5, 0.4264], ["N", 0.1667, 0.8333, 0.4264], ["N", 0.0, 0.0, 0.4264], ["N", 0.1667, 0.3333, 0.4264], ["N", 0.3333, 0.6667, 0.4264], ["N", 0.3333, 0.1667, 0.4264], ["N", 0.5, 0.5, 0.4264], ["N", 0.6667, 0.8333, 0.4264], ["N", 0.5, 0.0, 0.4264], ["N", 0.6667, 0.3333, 0.4264], ["N", 0.8333, 0.6667, 0.4264], ["N", 0.8333, 0.1667, 0.4264], ["Ga", 0.0, 0.5, 0.3839], ["Ga", 0.1667, 0.8333, 0.3839], ["Ga", 0.0, 0.0, 0.3839], ["Ga", 0.1667, 0.3333, 0.3839], ["Ga", 0.3333, 0.6667, 0.3839], ["Ga", 0.3333, 0.1667, 0.3839], ["Ga", 0.5, 0.5, 0.3839], ["Ga", 0.6667, 0.8333, 0.3839], ["Ga", 0.5, 0.0, 0.3839], ["Ga", 0.6667, 0.3333, 0.3839], ["Ga", 0.8333, 0.6667, 0.3839], ["Ga", 0.8333, 0.1667, 0.3839], ["N", 0.1667, 0.6667, 0.37], ["N", 0.3333, 1.0, 0.37], ["N", 0.1667, 0.1667, 0.37], ["N", 0.3333, 0.5, 0.37], ["N", 0.5, 0.8333, 0.37], ["N", 0.5, 0.3333, 0.37], ["N", 0.6667, 0.6667, 0.37], ["N", 0.8333, 1.0, 0.37], ["N", 0.6667, 0.1667, 0.37], ["N", 0.8333, 0.5, 0.37], ["N", 0.0, 0.8333, 0.37], ["N", 1.0, 0.3333, 0.37], ["H", 0.3333, 1.0, 0.3478], ["H", 0.1667, 0.1667, 0.3478], ["H", 0.3333, 0.5, 0.3478], ["H", 0.5, 0.8333, 0.3478], ["H", 0.6667, 0.6667, 0.3478], ["H", 0.6667, 0.1667, 0.3478], ["H", 0.8333, 0.5, 0.3478], ["H", 0.0, 0.8333, 0.3478], ["H", 1.0, 0.3333, 0.3478], ["Ga", 0.0047, 0.4982, 0.9979], ["Ga", 0.1676, 0.8345, 0.0001], ["Ga", 0.9995, 0.9978, 0.0007], ["Ga", 0.1669, 0.334, 0.0076], ["Ga", 0.334, 0.6694, 0.0001], ["Ga", 0.3315, 0.1662, 0.9987], ["Ga", 0.5029, 0.5026, 0.9999], ["Ga", 0.6679, 0.8304, 0.0014], ["Ga", 0.5007, 0.9982, 0.9994], ["Ga", 0.6639, 0.3289, 0.9955], ["Ga", 0.8375, 0.6601, 0.9974], ["Ga", 0.8292, 0.1637, 0.0007], ["N", 0.1677, 0.6668, 0.0139], ["N", 0.3349, 0.0034, 0.0137], ["N", 0.1658, 0.1653, 0.0142], ["N", 0.3342, 0.5022, 0.0141], ["N", 0.5021, 0.8316, 0.0146], ["N", 0.4991, 0.3326, 0.0127], ["N", 0.6716, 0.6646, 0.014], ["N", 0.8336, 0.9994, 0.0139], ["N", 0.6656, 0.1671, 0.0138], ["N", 0.8331, 0.4926, 0.0124], ["N", 1.0, 0.8319, 0.0139], ["N", 0.9978, 0.329, 0.0148], ["Ga", 0.1664, 0.6666, 0.056], ["Ga", 0.3338, 0.0005, 0.0559], ["Ga", 0.1669, 0.1647, 0.0572], ["Ga", 0.3357, 0.5026, 0.0571], ["Ga", 0.5006, 0.8338, 0.0565], ["Ga", 0.5009, 0.333, 0.0554], ["Ga", 0.6684, 0.6664, 0.0561], ["Ga", 0.8332, 0.0, 0.0564], ["Ga", 0.6659, 0.1675, 0.0558], ["Ga", 0.8324, 0.4985, 0.0549], ["Ga", 0.9995, 0.8319, 0.056], ["Ga", 0.9977, 0.3332, 0.0572], ["N", 0.0, 0.5, 0.0703], ["N", 0.1667, 0.8333, 0.0703], ["N", 0.0, 0.0, 0.0703], ["N", 0.1667, 0.3333, 0.0703], ["N", 0.3333, 0.6667, 0.0703], ["N", 0.3333, 0.1667, 0.0703], ["N", 0.5, 0.5, 0.0703], ["N", 0.6667, 0.8333, 0.0703], ["N", 0.5, 0.0, 0.0703], ["N", 0.6667, 0.3333, 0.0703], ["N", 0.8333, 0.6667, 0.0703], ["N", 0.8333, 0.1667, 0.0703], ["Ga", 0.0, 0.5, 0.1129], ["Ga", 0.1667, 0.8333, 0.1129], ["Ga", 0.0, 0.0, 0.1129], ["Ga", 0.1667, 0.3333, 0.1129], ["Ga", 0.3333, 0.6667, 0.1129], ["Ga", 0.3333, 0.1667, 0.1129], ["Ga", 0.5, 0.5, 0.1129], ["Ga", 0.6667, 0.8333, 0.1129], ["Ga", 0.5, 0.0, 0.1129], ["Ga", 0.6667, 0.3333, 0.1129], ["Ga", 0.8333, 0.6667, 0.1129], ["Ga", 0.8333, 0.1667, 0.1129], ["N", 0.1667, 0.6667, 0.1268], ["N", 0.3333, 1.0, 0.1268], ["N", 0.1667, 0.1667, 0.1268], ["N", 0.3333, 0.5, 0.1268], ["N", 0.5, 0.8333, 0.1268], ["N", 0.5, 0.3333, 0.1268], ["N", 0.6667, 0.6667, 0.1268], ["N", 0.8333, 1.0, 0.1268], ["N", 0.6667, 0.1667, 0.1268], ["N", 0.8333, 0.5, 0.1268], ["N", 0.0, 0.8333, 0.1268], ["N", 1.0, 0.3333, 0.1268], ["Ga", 0.1667, 0.6667, 0.1693], ["Ga", 0.3333, 1.0, 0.1693], ["Ga", 0.1667, 0.1667, 0.1693], ["Ga", 0.3333, 0.5, 0.1693], ["Ga", 0.5, 0.8333, 0.1693], ["Ga", 0.5, 0.3333, 0.1693], ["Ga", 0.6667, 0.6667, 0.1693], ["Ga", 0.8333, 1.0, 0.1693], ["Ga", 0.6667, 0.1667, 0.1693], ["Ga", 0.8333, 0.5, 0.1693], ["Ga", 0.0, 0.8333, 0.1693], ["Ga", 1.0, 0.3333, 0.1693], ["N", 0.0, 0.5, 0.1832], ["N", 0.1667, 0.8333, 0.1832], ["N", 0.0, 0.0, 0.1832], ["N", 0.1667, 0.3333, 0.1832], ["N", 0.3333, 0.6667, 0.1832], ["N", 0.3333, 0.1667, 0.1832], ["N", 0.5, 0.5, 0.1832], ["N", 0.6667, 0.8333, 0.1832], ["N", 0.5, 0.0, 0.1832], ["N", 0.6667, 0.3333, 0.1832], ["N", 0.8333, 0.6667, 0.1832], ["N", 0.8333, 0.1667, 0.1832], ["Ga", 0.0, 0.5, 0.2257], ["Ga", 0.1667, 0.8333, 0.2257], ["Ga", 0.0, 0.0, 0.2257], ["Ga", 0.1667, 0.3333, 0.2257], ["Ga", 0.3333, 0.6667, 0.2257], ["Ga", 0.3333, 0.1667, 0.2257], ["Ga", 0.5, 0.5, 0.2257], ["Ga", 0.6667, 0.8333, 0.2257], ["Ga", 0.5, 0.0, 0.2257], ["Ga", 0.6667, 0.3333, 0.2257], ["Ga", 0.8333, 0.6667, 0.2257], ["Ga", 0.8333, 0.1667, 0.2257], ["N", 0.1667, 0.6667, 0.2396], ["N", 0.3333, 1.0, 0.2396], ["N", 0.1667, 0.1667, 0.2396], ["N", 0.3333, 0.5, 0.2396], ["N", 0.5, 0.8333, 0.2396], ["N", 0.5, 0.3333, 0.2396], ["N", 0.6667, 0.6667, 0.2396], ["N", 0.8333, 1.0, 0.2396], ["N", 0.6667, 0.1667, 0.2396], ["N", 0.8333, 0.5, 0.2396], ["N", 0.0, 0.8333, 0.2396], ["N", 1.0, 0.3333, 0.2396], ["H", 0.3333, 1.0, 0.2618], ["H", 0.1667, 0.1667, 0.2618], ["H", 0.3333, 0.5, 0.2618], ["H", 0.5, 0.8333, 0.2618], ["H", 0.6667, 0.6667, 0.2618], ["H", 0.6667, 0.1667, 0.2618], ["H", 0.8333, 0.5, 0.2618], ["H", 0.0, 0.8333, 0.2618], ["H", 1.0, 0.3333, 0.2618], ["O", 0.3645, 0.681, 0.7569], ["N", 0.385, 0.3109, 0.7674], ["O", 0.8281, 0.6723, 0.6486], ["O", 0.3171, 0.6576, 0.6523], ["Al", 0.4243, 0.813, 0.6777], ["O", 0.5637, 0.4939, 0.8963], ["N", 0.6992, 0.4013, 0.7626], ["O", 0.8917, 0.9396, 0.7515], ["Al", 0.5997, 0.195, 0.7808], ["O", 0.0213, 0.1339, 0.7018], ["O", 0.7229, 0.0252, 0.8437], ["O", 0.956, 0.5207, 0.8055], ["O", 0.6808, 0.8158, 0.9609], ["O", 0.6927, 0.8543, 0.6485], ["Al", 0.5932, 0.0954, 0.7143], ["Zr", 0.5731, 0.4523, 0.7878], ["Zr", 0.0649, 0.7826, 0.8129], ["Zr", 0.3192, 0.4925, 0.6824], ["Zr", 0.5145, 0.6774, 0.9361], ["Al", 0.3791, 0.0529, 0.8782], ["Zr", 0.4202, 0.8798, 0.7636], ["O", 0.6901, 0.7683, 0.9066], ["Al", 0.8379, 0.3599, 0.6599], ["O", 0.6158, 0.8865, 0.7653], ["Zr", 0.5137, 0.3214, 0.6719], ["O", 0.1987, 0.0311, 0.6933], ["O", 0.3638, 0.6927, 0.9597], ["N", 0.8716, 0.3485, 0.91], ["Zr", 0.0755, 0.8298, 0.8835], ["O", 0.5038, 0.103, 0.7485], ["Zr", 0.354, 0.1797, 0.7299], ["O", 0.4071, 0.7172, 0.9022], ["O", 0.872, 0.6646, 0.8973], ["Al", 0.312, 0.9873, 0.6712], ["N", 0.03, 0.4779, 0.9587], ["Zr", 0.567, 0.7357, 0.7324], ["O", 0.1799, 0.2921, 0.8014], ["O", 0.111, 0.3387, 0.7481], ["O", 0.192, 0.8454, 0.961], ["Al", 0.3777, 0.9212, 0.8269], ["O", 0.7245, 0.0558, 0.8997], ["O", 0.6519, 0.4992, 0.6981], ["Al", 0.1988, 0.1534, 0.7845], ["O", 0.4452, 0.5537, 0.798], ["O", 0.3056, 0.1908, 0.9588], ["Al", 0.4188, 0.3625, 0.8771], ["O", 0.4613, 0.9883, 0.9033], ["O", 0.4761, 0.2421, 0.8696], ["N", 0.5221, 0.0057, 0.799], ["O", 0.1439, 0.4973, 0.6953], ["N", 0.8371, 0.1972, 0.6524], ["N", 0.4905, 0.5109, 0.959], ["Zr", 0.8106, 0.5293, 0.7257], ["Zr", 0.652, 0.139, 0.9346], ["O", 0.6241, 0.5355, 0.8346], ["Zr", 0.5718, 0.906, 0.8733], ["O", 0.3298, 0.3011, 0.6947], ["O", 0.5007, 0.5056, 0.6512], ["O", 0.9515, 0.4633, 0.7451], ["Al", 0.6072, 0.2416, 0.8456], ["Al", 0.9713, 0.9904, 0.8326], ["O", 0.3145, 0.2887, 0.9073], ["O", 0.7765, 0.169, 0.7141], ["N", 0.484, 0.1537, 0.6947], ["N", 0.0183, 0.1496, 0.8532], ["Al", 0.8618, 0.4092, 0.7779], ["Zr", 0.7201, 0.6635, 0.8729], ["O", 0.0353, 0.2246, 0.9184], ["O", 0.8247, 0.1739, 0.9602], ["Al", 0.9578, 0.474, 0.8414], ["O", 0.9897, 0.9343, 0.9061], ["Zr", 0.8963, 0.2142, 0.878], ["N", 0.004, 0.0334, 0.651], ["Al", 0.4861, 0.5791, 0.8342], ["Al", 0.1537, 0.3194, 0.8389], ["O", 0.9241, 0.7323, 0.7833], ["Zr", 0.0172, 0.9465, 0.7215], ["Zr", 0.8513, 0.8176, 0.938], ["O", 0.6787, 0.3455, 0.6469], ["O", 0.2753, 0.8153, 0.6943], ["Zr", 0.3306, 0.8397, 0.9365], ["O", 0.7795, 0.2237, 0.785], ["O", 0.8739, 0.4417, 0.6944], ["O", 0.564, 0.2756, 0.8108], ["O", 0.7598, 0.8219, 0.7033], ["N", 0.5086, 0.9873, 0.9592], ["O", 0.4925, 0.6966, 0.6885], ["O", 0.1597, 0.8325, 0.6502], ["Zr", 0.4842, 0.3526, 0.9379], ["O", 0.8225, 0.9093, 0.8074], ["O", 0.411, 0.522, 0.7267], ["Zr", 0.2223, 0.6337, 0.8744], ["O", 0.3739, 0.7808, 0.8476], ["O", 0.7906, 0.3239, 0.8507], ["O", 0.0015, 0.9989, 0.9602], ["O", 0.2403, 0.0169, 0.9027], ["O", 0.1116, 0.0079, 0.8095], ["O", 0.977, 0.7222, 0.7107], ["Zr", 0.1427, 0.1161, 0.9256], ["Zr", 0.0867, 0.6646, 0.6795], ["N", 0.14, 0.7026, 0.906], ["N", 0.8614, 0.6591, 0.9565], ["Zr", 0.9804, 0.3306, 0.7186], ["O", 0.5839, 0.7317, 0.8547], ["O", 0.989, 0.5146, 0.6461], ["N", 0.629, 0.3039, 0.9536], ["O", 0.0553, 0.6618, 0.8509], ["O", 0.2475, 0.9328, 0.8512], ["O", 0.3439, 0.4267, 0.8519], ["O", 0.5113, 0.0553, 0.8525], ["Al", 0.9641, 0.3108, 0.9394], ["O", 0.524, 0.9097, 0.7136], ["Zr", 0.9414, 0.5498, 0.929], ["Zr", 0.2988, 0.4601, 0.7648], ["Zr", 0.7195, 0.0233, 0.8001], ["O", 0.4505, 0.9549, 0.6525], ["O", 0.3321, 0.1526, 0.6483], ["Zr", 0.685, 0.6835, 0.6701], ["Zr", 0.8483, 0.0371, 0.6726], ["Al", 0.1684, 0.1608, 0.6713], ["O", 0.6704, 0.6578, 0.7607], ["Al", 0.8207, 0.8082, 0.7769], ["N", 0.0904, 0.4339, 0.8555], ["N", 0.1783, 0.0482, 0.7507], ["O", 0.2014, 0.329, 0.652], ["O", 0.2543, 0.8321, 0.7961], ["O", 0.9377, 0.824, 0.8484]]}, "definitions": "The barrier for holes is the channel's valence edge less the insulator's, and that for electrons is the insulator's conduction edge less the channel's. By our own rule, the glass's valence edge passes over one filled level for every 20 anions, which in oxides usually puts it 0.2 to 0.7 eV under the highest, and with nitrogen can put it further. Its conduction edge passes over up to as many empty levels that are spread over fewer than ten atoms.", "run_times": ["r²SCAN and HSE06 on the channel's crystal (4 atoms): 11 s on 16 vCPUs (Intel Xeon).", "melt, quench and vibrations of the glass with PET-MAD, 6 runs (111 atoms): 1,572 to 2,628 s each on 4 vCPUs (AMD EPYC).", "r²SCAN relaxation of the glass in the DFT code, 6 runs (111 atoms): 192 to 548 s each on 16 vCPUs (Intel Xeon).", "levels of the glass in the DFT code, once with HSE06 and twice with dielectric-dependent PBE0, 6 runs (111 atoms): 330 to 561 s each on 16 vCPUs (Intel Xeon).", "melt and quench of the insulator on the channel with PET-MAD, 10 runs (295 atoms): 1,022 to 1,912 s each on 16 vCPUs (AMD EPYC).", "r²SCAN relaxation of the stack in the DFT code, 10 runs (385 atoms): 374 to 1,370 s each on 16 vCPUs (AMD EPYC, Intel Xeon)."]}